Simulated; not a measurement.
{"formula": "In2O3", "space_group": "Pnma", "property": "elastic stiffness", "method": {"name": "r²SCAN, from the stresses under small strains with the atoms relaxed, at 0 K", "program": "dft", "known_error": "In our tests of r²SCAN on semiconductors and insulators without moments, the bulk modulus was typically 6% from the measured one (167 crystals), and the shear modulus 4%, mostly too high (57)."}, "notes": ["The remaining notes are on the crystal's structure and ground state.", "The gap of an oxide of Zn, Cd, In or tetravalent Sn in r²SCAN is often half the real one."], "caution": "Some of these results are doubtful; see the notes after them.", "structure": {"cell": {"a": 5.733, "b": 3.162, "c": 13.083}, "sites": [["In", "4c", 0.2022, 0.25, 0.1863], ["In", "4c", 0.2607, 0.25, 0.9465], ["O", "4c", 0.0181, 0.25, 0.4078], ["O", "4c", 0.1505, 0.25, 0.7766], ["O", "4c", 0.3802, 0.25, 0.5669]], "relaxed_in": "r²SCAN", "starting_structure": "a calculated one from the Open Quantum Materials Database"}, "values": {"bulk_modulus_GPa": null, "shear_modulus_GPa": null, "young_modulus_GPa": null, "poisson_ratio": null, "elastically_stable": null, "elastic_constants_GPa": null, "density_g_per_cm3": 7.78}, "measured": ["Measured on In2O3 (cubic, Ia-3): density 7040 kg/m³.", "Measured on In2O3 (bcc, Ia-3): density 7.18 g/cm³.", "Measured on In2O3 (Ia-3): density 7.2 g/cm³."], "ground_state": {"method": "r²SCAN", "program": "dft", "energy_above_hull_meV_per_atom": 223, "magnetic_order": "none"}, "notes_on_the_results": {"notes": ["A strain of about 1% moves atoms by up to 0.57 Å, and that cell ends about 50 meV per atom below the relaxed crystal. So the crystal is unstable, or only a small barrier keeps it from a lower structure, and there are no reliable elastic constants. Atoms of the site O2, counting that element's sites in the structure's order, move furthest, one of them roughly along b, under the strain ε₁ = +1%, ε₄ = +1.5% (x along a and y in the plane of a and b).", "A linear fit to the stresses all the same gives, in GPa, C₁₁ = 322, C₁₂ = 67.6, C₁₃ = 108, C₂₂ = 238, C₂₃ = 27.8, C₃₃ = 165, C₄₄ = −218, C₅₅ = 75.0, C₆₆ = −20.6 (atoms relaxed under strains of about 1%, x along a and y in the plane of a and b). By those the crystal would be mechanically unstable. These numbers may be far off, and don't count as results.", "That fit includes the lower structure's stress, so its numbers aren't this crystal's.", "The remaining notes are on the crystal's structure and ground state.", "The crystal lies 223 meV per atom above another structure of this formula, a measured one (COD 2310009) in space group Ia-3."]}, "run_times": {"this_property": ["r²SCAN relaxation in a fixed cell for the elastic constants, 6 runs (20 atoms, 252 k-points): from 63 s (4 steps) to 3.2 min (7 steps) on 4 vCPUs, summing to 11 min."]}}